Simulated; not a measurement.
{"formula": "Ga2AlAsSe3", "space_group": "Cm", "property": "relaxed structure and formation energy", "method": {"name": "r²SCAN+rVV10", "program": "dft", "known_error": "On compounds with a large volume per atom in our tests, it missed measured formation enthalpies by 0.06 eV per atom and volumes by 1.7% on average. Its competing phases and elements may have used any of our builds. Put on one zero, their energies agreed within 0.13 meV per atom in nine of ten, but about one magnetic run in fifty ended in another state."}, "notes": ["A learned potential took the relaxation's first steps, and DFT finished it. No distortion of lower symmetry was looked for, except any that an order of spins or orbitals brings, so the crystal may be unstable against one.", "The hull is built from a list of measured and predicted phases of these elements, in the same method. Most of those were relaxed by a learned potential and then loosely by DFT, which in a few left the potential's cell as it was.", "A label such as Ga1 counts that element's sites, in the structure's order.", "Our list of phases has no other structure of this formula, so none was compared."], "caution": "Some of these results are doubtful; see the notes after them.", "values": {"formation_energy_eV_per_atom": -0.702, "energy_above_hull_meV_per_atom": 28, "cohesive_energy_eV_per_atom": 3.7, "band_gap_eV": 0.86, "gap_is_direct": false, "least_direct_gap_eV": 0.96, "density_g_per_cm3": 4.71, "volume_Å3_per_atom": 24.11, "magnetic_order": "none", "dimensions_of_bonding": 3, "is_polar": true, "nearest_neighbours_Å": {"Al–Se": 2.31, "Ga–Se": 2.34, "Ga–As": 2.43}, "neighbours": {"Ga1": "2 Se at 2.34 and 2.48 Å and 2 As at 2.44 Å [GaSe₂As₂ tetrahedron, angles 104 to 117°]", "Ga2": "1 As at 2.43 Å and 3 Se (1 at 2.43 and 2 at 2.45 Å) [GaAsSe₃ tetrahedron, angles 105 to 115°]", "Al": "3 Se (1 at 2.31 and 2 at 2.46 Å) and 1 As at 2.47 Å [AlSe₃As tetrahedron, angles 104 to 119°]", "As": "3 Ga (1 at 2.43 and 2 at 2.44 Å) and 1 Al at 2.47 Å", "Se1": "1 Al at 2.31 Å and 1 Ga at 2.34 Å (Al–Se–Ga 101°)", "Se2": "1 Ga at 2.43 Å and 2 Al at 2.46 Å", "Se3": "3 Ga (2 at 2.45 and 1 at 2.48 Å)"}, "shortest_distances_of_other_pairs_Å": {"Ga–Al": 3.59, "Ga–Ga": 3.85, "Al–Al": 3.87}, "lowest_mixture_of_other_formulas": [{"formula": "Ga2Se3", "space_group": "Cc", "share_of_atoms": 0.357, "formation_energy_eV_per_atom": -0.694, "structure_is_from": "the Materials Project"}, {"formula": "Al2Se3", "space_group": "Pnma", "share_of_atoms": 0.357, "formation_energy_eV_per_atom": -0.996, "structure_is_by_analogy": true}, {"formula": "GaAs", "space_group": "F-43m", "share_of_atoms": 0.286, "formation_energy_eV_per_atom": -0.441, "structure_is_from": "the Materials Project"}], "energy_above_that_mixture_meV_per_atom": 28}, "structure": {"cell": {"a": 13.002, "b": 3.873, "c": 6.789, "beta": 99.18}, "sites": [["Ga", "2a", 0, 0, 0], ["Ga", "2a", 0.4921, 0, 0.5077], ["Al", "2a", 0.2289, 0, 0.7672], ["As", "2a", 0.4212, 0, 0.8173], ["Se", "2a", 0.1817, 0, 0.0811], ["Se", "2a", 0.681, 0, 0.548], ["Se", "2a", 0.9214, 0, 0.3102]], "relaxed_in": "r²SCAN+rVV10", "before_relaxation": {"source": "a calculated one, made by putting other elements into a structure from the Materials Project or the Crystallography Open Database and relaxing it with the learned potential PET-OMat", "space_group": "Cm", "cell": {"a": 13.195, "b": 3.952, "c": 6.924, "beta": 98.94}, "sites": [["Ga", "2a", 0, 0, 0], ["Ga", "2a", 0.4941, 0, 0.5116], ["Al", "2a", 0.2287, 0, 0.7669], ["As", "2a", 0.421, 0, 0.8194], ["Se", "2a", 0.1814, 0, 0.0776], ["Se", "2a", 0.6832, 0, 0.551], ["Se", "2a", 0.9244, 0, 0.3148]]}}, "notes_on_the_results": {"notes": ["Through its 2 As and 2 Se, Ga1 shares corners with 6 Ga (Ga–As/Se–Ga 105 to 107°) and 3 Al. Through its 1 As and 3 Se, Ga2 shares corners with 6 Ga (Ga–As/Se–Ga 105 to 107°) and 3 Al. Through its 1 As and 3 Se, Al shares corners with 6 Ga and 2 Al (Al–Se–Al 104°).", "The formation energy is relative to α-Ga, fcc Al, grey As and trigonal Se.", "The Al₂Se₃ in the mixture lies 5 meV per atom below a measured form, which is in space group Cc (COD 2310488).", "No moments survive from a start with parallel spins.", "The band gap is indirect, from a point near k = (0.88, 0, −0.17) to Γ. The least direct gap lies at Γ. Here k is in the reciprocal axes of the conventional cell.", "At its size, the gap in r²SCAN+rVV10 is typically 20 to 40% too narrow, by our tests, and can be under half the real one."]}, "run_times": {"relaxation_and_ground_state": ["The learned potential PET-MAD, first guess at the structure, which DFT may not use (7 atoms): 12 s on 4 vCPUs (Intel Xeon).", "r²SCAN+rVV10 single point, 2 runs (7 atoms): 13 s (240 k-points) and 25 s (60 k-points, spin-polarised) on 4 vCPUs.", "r²SCAN+rVV10 relaxation (7 atoms, 120 k-points, 6 steps): 38 s on 4 vCPUs (Intel Xeon Platinum 8488C).", "r²SCAN+rVV10 single point with band energies, 2 runs (7 atoms, 128 k-points): 27 s (bands at 226 k-points) and 27 s (bands at 15 k-points) on 4 vCPUs.", "r²SCAN+rVV10 single point with band energies (7 atoms, 128 k-points, bands at 10 k-points): 3 s on one H100 GPU.", "Together these used 9.5 vCPU-minutes and 3 s of an H100."]}}